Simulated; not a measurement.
{"formula": "Cr4RhPd", "space_group": "F-43m", "property": "optical response and colour of a metal", "method": {"name": "r²SCAN", "program": "dft", "known_error": "In our tests on 21 metals, its reflectance near 633 nm missed the measured one by 4 percentage points in the median, but by 19 to 28 in copper, TiN and AuAl₂, and in an earlier test by 38 in VN."}, "notes": ["The spectrum is that of independent particles, without local fields or spin–orbit coupling. The free electrons' damping isn't calculated, but taken as 0.1 eV. The transitions between bands are smeared by 0.1 eV, and their lifetimes, which would smooth peaks and dips, are left out.", "A reflectance is a flat surface's at normal incidence, and the colour is that of its mirror reflection in daylight. They and ε are means over polarisations. The film is free-standing and has that mean ε, and the sunlight is AM1.5G. The sphere is far smaller than the wavelength, and a value for a range is a mean over photon energy.", "These are the figures of the magnetic order that is given, and can change much with that order. The plasma energy and colour can be far off if the moments are false. Its magnetic order, with its orbitals, has less symmetry than the structure, and so adds to any difference between polarisations. Domains, or warmth, would average that part out.", "The lowest plasmon is taken as the first energy at which ε₁ rises through zero with an ε₂ under 2, or under 5 if that zero is sharp. The strongest peak of energy loss can lie far higher. Over 8 eV ε₁ often grazes zero, so the plasmon can be many eV wide, and another zero could have counted. Its energy hasn't been tested against measurement.", "The remaining notes are on the crystal's structure and ground state.", "r²SCAN can give a metal moments that are too large, or that the real one lacks, and can choose the wrong order."], "caution": "The crystal's structure or ground state is in some doubt; see the notes after the results.", "values": {"unscreened_plasma_energy_of_free_electrons_eV": 2.27, "lowest_plasmon_eV": 10.13, "interband_onset_eV": null, "reflectance_percent": {"450 nm": 57, "550 nm": 59, "633 nm": 59, "650 nm": 59}, "permittivity_at_633_nm": {"ε1": 3.3, "ε2": 29}, "interband_ε2": {"0.5 eV": 109, "0.75 eV": 56, "1 eV": 39, "1.25 eV": 33, "1.5 eV": 32, "2 eV": 29, "3 eV": 20, "5 eV": 11}, "colour_CIELAB": {"L*": 81, "a*": 0, "b*": 1, "C*": 1}, "sunlight_absorbed_by_an_opaque_piece_percent": 39, "daylight_through_a_10_nm_film_percent": 15, "width_of_hyperbolic_range_eV": null, "absorption_of_a_small_sphere_in_water_um2_per_um3": {"400 to 700 nm": 11, "700 to 1350 nm": 3.9}, "mean_interband_ε2_from_800_to_2500_nm": 48}, "structure": {"cell": {"a": 6.889}, "sites": [["Cr", "16e", 0.6246, 0.6246, 0.6246], ["Rh", "4a", 0, 0, 0], ["Pd", "4c", 0.25, 0.25, 0.25]], "relaxed_in": "r²SCAN", "starting_structure": "a calculated one from the Alexandria database"}, "ground_state": {"method": "r²SCAN", "program": "dft", "energy_above_hull_meV_per_atom": 327, "magnetic_order": "antiferromagnetic"}, "notes_on_the_results": {"notes": ["The free electrons' plasma energy is 2.27 eV (2.3 along a, 2.3 along b and 2.2 along c). The mean ε₁ first rises through zero at 1.04 eV, but with an ε₂ of 38 that is too damped to count as a plasmon. The lowest zero that is sharp, or has little loss, is the plasmon at 10.13 eV.", "The mean ε₂ of the transitions between bands is already over 1 at 0.3 eV, the lowest energy that is looked at, so no onset is given. A clear window, in which it stays under 1 just above the plasmon, is looked for only where the plasmon lies under 5 eV.", "At 633 nm, by axis, ε is −3.1 + 27i along c, 5.3 + 32i along a and 7.6 + 29i along b. Depending on the polarisation, the reflectance runs from 57 to 61%, a contrast of 4 points.", "The absorption of a small sphere of it in water has no strong, clear peak between 0.5 and 5 eV, but rises to 48 μm² per μm³ by 5 eV. The sphere's plasmon needs ε₁ near −3.5 and a small ε₂.", "From 0.64 eV to 2.71 eV, ε₁ is negative for one polarisation and positive for another, and that is the widest of several such stretches. But to count as hyperbolic it has to be larger in size than ε₂ in both, and no such range is 0.05 eV wide. Within that stretch it comes nearest at 1.05 eV, where ε is −8.0 + 37i along c and 7.7 + 39i along a.", "The order of its spins splits polarisations that the structure makes alike, so its contrast between polarisations and any hyperbolic range may owe something to that order, and aren't given as values.", "The remaining notes are on the crystal's structure and ground state.", "In its magnetic order, a distortion strains the crystal by up to 2.0% and shifts atoms by up to 0.05 Å, which is averaged out in the structure that is given."]}, "run_times": {"this_property": ["r²SCAN single point with independent-particle optics (12 atoms, 500 k-points, 205 bands, k·p interpolation between the k-points, spin-polarised): 3.0 min on 16 vCPUs (Intel Xeon)."]}}